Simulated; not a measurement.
{"formula": "SmCdGa", "space_group": "P-62m", "property": "Raman spectrum", "method": {"name": "harmonic modes at Γ, from force constants by perturbation theory in r²SCAN", "program": "Our DFT code, with our own scripts for the modes and their symmetries", "known_error": "In our tests on 8 metals, half of 23 measured Raman lines were met within 2.1%, but three were 13 to 15% off."}, "notes": ["The lines' areas aren't calculated.", "The k-points can move a metal's low modes far: in our tests a denser mesh raised one by half in one metal, and made a large imaginary one real in another.", "Our tests of these vibrations against measurement had no crystal with a partly filled 4f shell in the core.", "The remaining notes are on the crystal's structure and ground state.", "Sm is calculated as trivalent, with its 4f electrons held in the core, so their moment and levels are left out. Its PAW file is pslibrary's, regenerated with an added f projector that was set by agreement with VASP."], "caution": "Some of these results are doubtful; see the notes after them.", "structure": {"cell": {"a": 7.317, "c": 4.44}, "sites": [["Sm", "3f", 0.4217, 0, 0], ["Cd", "3g", 0.7521, 0, 0.5], ["Ga", "1a", 0, 0, 0], ["Ga", "2d", "1/3", "2/3", 0.5]], "relaxed_in": "r²SCAN", "starting_structure": "a calculated one from the Materials Project"}, "values": {"lines_allowed_by_symmetry": 10, "strongest_line_cm-1": null, "strongest_line_percent_of_area": null, "strongest_line_efficiency_1e-9_per_cm_per_sr": null, "total_efficiency_1e-9_per_cm_per_sr": null, "lines": [{"frequency_cm-1": 83, "symmetry": "A1′", "kinetic_energy_and_motion": "Sm 88%"}, {"frequency_cm-1": 86, "symmetry": "E″", "kinetic_energy_and_motion": "Cd 64%, Sm 36%"}, {"frequency_cm-1": 90, "symmetry": "E′", "kinetic_energy_and_motion": "Cd 67%, Ga 19%"}, {"frequency_cm-1": 92, "symmetry": "E′", "kinetic_energy_and_motion": "Sm 59%, Cd 26%"}, {"frequency_cm-1": 97, "symmetry": "E″", "kinetic_energy_and_motion": "Sm 64%, Cd 36%"}, {"frequency_cm-1": 113, "symmetry": "E′", "kinetic_energy_and_motion": "Sm 47%, Cd 39%"}, {"frequency_cm-1": 132, "symmetry": "A1′", "kinetic_energy_and_motion": "Cd 88%"}, {"frequency_cm-1": 147, "symmetry": "E′", "kinetic_energy_and_motion": "Ga 76%, Sm 19%"}, {"frequency_cm-1": 167, "symmetry": "E′", "kinetic_energy_and_motion": "Ga 71%, Sm 15%"}, {"frequency_cm-1": 170, "symmetry": "E′", "kinetic_energy_and_motion": "Ga 84%, Cd 16%"}], "optical_modes_by_where_symmetry_allows_them": {"Raman": "2A1′ + 2E″", "infrared": "3A2″", "Raman and infrared": "6E′", "neither Raman nor infrared": "A1″ + 2A2′"}}, "ground_state": {"method": "r²SCAN", "program": "our DFT code", "energy_above_hull_meV_per_atom": 0, "magnetic_order_without_4f_moments": "none"}, "notes_on_the_results": {"notes": ["In r²SCAN the crystal has no gap, so any laser would be in resonance.", "A separate calculation of its harmonic spectrum, by frozen waves, found no imaginary mode at its own wavevectors.", "The remaining notes are on the crystal's structure and ground state.", "Only estimates put some other structures of this formula higher, so one may still be lower. They rest partly on a stored DFT result in VASP's r²SCAN, shifted by a fit to the scale of our DFT code's r²SCAN, and partly on a structure that a learned potential relaxed, and DFT didn't."]}, "run_times": {"this_property": ["Our DFT code, r²SCAN DFPT Γ-point phonons with their ground state (9 atoms, 539 k-points): 22 min on 16 vCPUs (Intel Xeon)."]}}